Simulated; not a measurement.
{"formula": "BaAgCuSe2", "space_group": "Cmme", "property": "refractive index and optical absorption", "method": {"name": "r²SCAN+rVV10 by independent particles, moved to HSE06's gap, without excitons, local fields, phonons or spin–orbit coupling", "program": "dft", "known_error": "In our tests on 54 crystals with direct gaps over 1.2 eV, it missed the refractive index measured below the gap by 3% on average, while Abbe numbers were about a quarter too high, and absorption near the edge was often only half the measured."}, "notes": ["The onsets share the error of HSE06's gap. In our tests on 80 compounds of Cu or Ag, HSE06 missed the measured gap by 0.35 eV on average, and was usually too narrow.", "Coordinates of k are in the reciprocal axes of the conventional cell.", "The remaining notes are on the crystal's structure and ground state.", "r²SCAN+rVV10 puts Cu's and Ag's filled d levels too high, so such a compound's gap is typically 0.6 to 1.1 eV too narrow, and can close."], "structure": {"cell": {"a": 5.942, "b": 14.161, "c": 5.688}, "sites": [["Ag", "4a", 0.25, 0, 0], ["Ba", "4g", 0, 0.25, 0.245], ["Cu", "4d", 0, 0, 0.5], ["Se", "8m", 0, 0.1277, 0.7432]], "relaxed_in": "r²SCAN+rVV10", "starting_structure": "a calculated one from the Alexandria database"}, "values": {"refractive_index_at_long_wavelengths": 2.68, "electronic_permittivity": 7.16, "refractive_index_at_589_nm": 2.99, "refractive_index_at_589_nm_by_polarisation": {"along a": 2.83, "along b": 3.28, "along c": 2.85}, "birefringence_at_long_wavelengths": 0.225, "birefringence_at_589_nm": 0.443, "abbe_number": null, "onset_of_direct_absorption_at_1_per_μm_eV": 2.3, "onset_above_band_gap_eV": 0.45, "onset_of_direct_absorption_at_10_per_μm_eV": 2.71, "direct_absorption_at_589_nm_per_μm": 0, "efficiency_of_an_ideal_solar_cell_0.5_μm_thick_by_direct_absorption_percent": 12.7}, "ground_state": {"method": "r²SCAN+rVV10", "program": "dft", "energy_above_hull_meV_per_atom": 55, "magnetic_order": "none"}, "notes_on_the_results": {"notes": ["Every transition is moved up by 0.66 eV, which makes the least direct gap 2.26 eV, as in HSE06. The band gap in HSE06 is 1.85 eV, and without phonons nothing is absorbed between the two.", "The transition across r²SCAN+rVV10's least direct gap, at the zone-boundary point k = (0, 0, 0.5), is weak: its Kane energy 2|p|²/m is 0.82 eV, as a mean over polarisations (0.00 along a, 2.4 along b and 0.00 along c). The first transition at that point whose mean Kane energy is 1 eV or more lies 1.10 eV higher.", "Some polarisation reaches 1 per μm at 2.27 eV, and at 2.62 eV all of them do, a spread of 0.35 eV. By axis, it is first reached at 2.39 eV along a, 2.27 eV along b and 2.62 eV along c.", "Up to 9 eV, the mean ε₂, smoothed by 0.1 eV, has peaks of 8.9 at 4.1 eV and 7.0 at 6.9 eV.", "The mean index rises by 0.3316 from 656 to 486 nm, for an Abbe number of 6.0, which doesn't count, since the crystal absorbs at or near those wavelengths.", "Sunlight (AM1.5G) offers 18.4 mA/cm² above the band gap of 1.85 eV, of which a film 500 nm thick on a mirror, with no reflection at its front, absorbs 9.0 by direct transitions. With only the radiative loss of a perfect absorber with that gap, a film's efficiency would be 12.7%. With so indirect a gap a real film also absorbs with a phonon's help, as silicon does, and could be far more efficient."]}, "run_times": {"this_property": ["HSE06 single point with band energies (10 atoms, 90 k-points, bands at 6 k-points): 46 s on 16 vCPUs (AMD EPYC).", "r²SCAN+rVV10 single point with independent-particle optics (10 atoms, 80 k-points, 40-point k-mesh for the optics, 135 bands, k·p interpolation between the k-points): 88 s on 4 vCPUs (AMD EPYC).", "r²SCAN+rVV10 single point with independent-particle optics (10 atoms, 80 k-points, 1 k-point for the optics, 28 empty bands): 28 s on 4 vCPUs (AMD EPYC).", "Together these used 20 vCPU-minutes."]}}